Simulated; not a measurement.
{"property": "hyperfine couplings of a paramagnetic defect, as ESR and ENDOR would see them", "host": "wurtzite AlN", "formula": "AlN", "defect": "Mo on a site of Al", "symbol": "Mo_Al", "charge": 0, "spin_S": "1/2", "method": "Every coupling is calculated by DFT, and not measured, in the plane-wave PAW program VASP 6.6.1 (a patched build), with the tensors as in Szász, Hornos, Marsman and Gali (Phys. Rev. B 88, 075202). Each is under its method's name: the screened hybrid HSE06; DD-PBE0, an unscreened hybrid with a share of 1/ε∞ = 0.236 of exact exchange (with ε∞ from r²SCAN in our DFT code); the meta-GGA r²SCAN; or the GGA PBEsol. With less exact exchange a trapped carrier tends to spread further. The cell has 160 sites, on r²SCAN's lattice from our DFT code, with the Γ point alone, a cutoff of 400 eV and the PAW files Al_GW, Mo_sv_GW and N. The starting structure and the spin came from an earlier search over sites, shapes and spins, in r²SCAN and HSE06 in our DFT code. HSE06 relaxed it at that spin, aiming at forces under 0.05 eV/Å. Each method was then made self-consistent at that one structure and spin, from HSE06's orbitals. To show the one k-point's error, which is probably smaller in the hybrids, PBEsol was also run on a 2×2×2 Monkhorst–Pack mesh. The contact term includes VASP's perturbative term for the core's polarisation at Mo and N, which VASP finds with a GGA's potential in every method. It leaves out the frozen core's polarisation at Al. The calculation is scalar-relativistic, with no spin–orbit coupling, and so has no g shift and no orbital term. It has no vibrations either. Nuclear spins, moments and abundances are from EasySpin's table, after Stone (IAEA INDC(NDS)-0658 and 0650).", "lab_check": "For transition-metal guests' own nuclei, the method missed its check against 28 measured couplings: HSE06's median error in a coupling's size was 39%, with 8 within 30%. DD-PBE0's was 39%, r²SCAN's 51% and PBEsol's 48%. Even the 16 d³ and d⁵ ions of V to Fe, which have little orbital moment, were all too small in size in HSE06, by 30 to 57%. The 5 d⁷ and d⁸ ions of Co, Ni and Cu, whose orbital term is left out, were all too large, by 15 to 216%. For nuclei other than transition-metal guests' own, the method passed its check against 73 measured couplings of 45 centres: HSE06's median error in a coupling's size was 7%, with 65 within 30%. DD-PBE0's was 7%, r²SCAN's 10% and PBEsol's 19%. HSE06's median error in 16 measured quadrupole couplings' sizes was 8%, and 58 of 71 centres had the point group of their source's model. Signs weren't checked, and many of the measured values were read from abstracts or from others' tables. Another 8 measured centres have no finished calculation.", "known_error": "In tests in HSE06 on a few centres, the largest coupling of the atom with the most spin changed by up to 7% in a cell twice as large (5 centres, in SiC, AlN, Si₃N₄ and HfO₂), by up to 3% with a higher cutoff and finer grids (9 centres), and by under 1% when relaxed further (10). In the first two of those tests, weaker couplings changed by up to 11% and 6%. All of those were at the Γ point. For five more centres in smaller cells of InGaZnO₄, In₂O₃ and ZnO, three of them at a mean-value point, the higher cutoff and finer grids changed none by over 4%. In narrower gaps the spin reaches further, and the errors are larger: for Se⁺ in Si, in PBEsol, 512 sites on a mesh changed the nearest Si's coupling by about 20%, and a weaker one by over a factor of two. Each PAW file was tested on a few small radicals or free ions, against all-electron X2C in PySCF in the same functional, with the coupling's operator by our own code. Each isotope below has VASP's error in a for the worst test with s-like spin, and for the worst with pure p or d spin, whose a comes from polarisation alone, where there was such a test. Those errors are percentages of the all-electron HSE06 value, and a positive one lies on the side away from zero. With p or d spin, much of r²SCAN's and PBEsol's difference from HSE06 in a is this error in the core's treatment, so b and the atoms' spins compare the functionals more fairly. The field gradients weren't tested in that way. Quadrupole couplings of B, Zn, Ga, Ge and In may be somewhat off. Searching 47 defects again, with three times the random moves, found a state that was over 0.1 eV lower at 5 of their 154 stable charges (3%), all in oxides.", "definitions": "Couplings are for H = S·A·I, with the state's whole spin S, and include the sign of the isotope's magnetic moment. The isotropic part a is the contact term. The axial part b is half of the dipolar principal value of largest size, so an axial tensor has a + 2b along its axis and a − b across it. At g = 2, 28.0 MHz splits a line by 1 mT. Vzz is the electric field gradient's principal value of largest size, and η is |Vxx − Vyy|/|Vzz|. In the methods other than HSE06, b and Vzz are from the principal values whose axes lie nearest to HSE06's. An atom's spin is the net spin, in electrons, of all the space that is nearer to it than to any other atom, so a vacancy's is shared among its neighbours. The parts by angular momentum are those within its PAW sphere, which misses much of a diffuse orbital and can take in some of a neighbour's. Places are in Å from the defect's middle. They and the axes are in the Cartesian frame of the primitive cell below. A small v is a vacancy.", "notes": ["Another state, with S = 3/2, was relaxed too, and in HSE06 lies 0.03 eV above this one, which is too close to tell which is the ground state.", "Spin lies in the d shell of Mo. Except in high-spin d⁵ and octahedral d³, the missing orbital term can change its couplings by up to a factor of three, or even their sign.", "The quadrupole coupling of Al may be somewhat too small, through its PAW file."], "structure_in_HSE06": {"in_words": "One Mo lies 0.35 Å from a 4-fold site of Al, with 5 N at 1.98 to 2.63 Å.", "atoms_as_element_x_y_z_spin": ["Mo 0.00 0.00 0.00 0.79", "N 1.73 0.92 -0.30 0.05", "N -1.74 0.91 -0.30 0.05", "N -0.01 -2.04 -0.28 0.00", "N -0.01 -0.06 2.22 0.02", "N -0.01 -0.07 -2.63 0.01"]}, "spin_on_all_atoms_by_element": {"HSE06": {"Al": 0.05, "Mo": 0.79, "N": 0.15}, "DD-PBE0": {"Al": 0.05, "Mo": 0.79, "N": 0.16}, "r²SCAN": {"Al": 0.05, "Mo": 0.78, "N": 0.17}, "PBEsol": {"Al": 0.08, "Mo": 0.73, "N": 0.19}, "PBEsol on the mesh": {"Al": 0.08, "Mo": 0.73, "N": 0.19}}, "isotopes": {"⁹⁵Mo": {"I": "5/2", "γ/2π_MHz/T": -2.788, "Q_barn": -0.022, "natural_abundance_percent": 15.92, "tests_on_radicals": {"with pure d spin": {"all_electron_a_in_HSE06_MHz": 182, "VASP's_error_percent": {"HSE06": -7, "r²SCAN": -14, "PBEsol": -7}}}}, "²⁷Al": {"I": "5/2", "γ/2π_MHz/T": 11.103, "Q_barn": 0.1466, "natural_abundance_percent": 100.0, "tests_on_radicals": {"with s-like spin": {"all_electron_a_in_HSE06_MHz": 640, "VASP's_error_percent": {"HSE06": -1, "r²SCAN": -5, "PBEsol": 0}}, "with pure p spin": {"all_electron_a_in_HSE06_MHz": -118, "VASP's_error_percent": {"HSE06": 4, "r²SCAN": 11, "PBEsol": -4}}, "VASP's_error_in_b_in_HSE06_percent": 0}}, "¹⁴N": {"I": "1", "γ/2π_MHz/T": 3.078, "Q_barn": 0.02044, "natural_abundance_percent": 99.632, "tests_on_radicals": {"with s-like spin": {"all_electron_a_in_HSE06_MHz": 127, "VASP's_error_percent": {"HSE06": 2, "r²SCAN": 13, "PBEsol": 5}}, "with pure p spin": {"all_electron_a_in_HSE06_MHz": 26.2, "VASP's_error_percent": {"HSE06": 6, "r²SCAN": 67, "PBEsol": 22}}, "VASP's_error_in_b_in_HSE06_percent": 3}}}, "about_the_shells": "No symmetry was imposed on the runs. The approximate point group has those of the crystal's operations that keep the nearby atoms within 0.07 Å (0.2 Å in a flexible network, if its bonds match), and the main spins and their couplings within 15%, in HSE06 or on a mesh if one was run. Spins and tensors are averaged over it, since the supercell and its k-point often have less symmetry than the defect. Where they split like nuclei by more than that, the group found is too low. A shell is the nuclei of one element that lie about as far from the defect's middle and whose principal values match within about 5% of the largest, by symmetry or by chance. Its values are their mean, and its place, neighbours and axis are those of one of them. Only the defect's own atoms, those with the most spin and the most strongly coupled are given, and none that lies nearly as close to the defect's image in the next cell. The values are for one frozen structure, whose spin can be gathered on fewer atoms than ESR finds. A real centre that hops or tunnels between like distortions shows their average, and one on another of the host's sites may differ.", "approximate_point_group": "Cs", "shells": [{"nucleus": "⁹⁵Mo", "count": 1, "role": "the defect's own and the one with the most spin in HSE06", "place_Å": "0.00 0.00 0.00", "neighbours": "5 N at 1.98 to 2.63 Å", "spin_on_each_atom": {"HSE06": 0.793, "DD-PBE0": 0.791, "r²SCAN": 0.78, "PBEsol": 0.732, "PBEsol on the mesh": 0.732}, "spin_in_its_sphere_in_HSE06": {"s": 0.003, "p": -0.003, "d": 0.689}, "isotropic_a_MHz": {"HSE06": 75.8, "DD-PBE0": 78.2, "r²SCAN": 69.6, "PBEsol": 51.1, "PBEsol on the mesh": 51.1}, "core's_part_of_a_in_HSE06_MHz": 15.5, "axial_b_MHz": {"HSE06": 26.6, "DD-PBE0": 26.6, "r²SCAN": 22.9, "PBEsol": 26.5, "PBEsol on the mesh": 26.4}, "principal_values_in_HSE06_MHz": [129, 52.2, 46.0], "axis_of_b_in_HSE06": "0.00 0.98 -0.21", "quadrupole_coupling_eQVzz/h_MHz": {"HSE06": -4.44, "DD-PBE0": -4.42, "r²SCAN": -3.97, "PBEsol": -3.96, "PBEsol on the mesh": -3.99}, "η_in_HSE06": 0.53}, {"nucleus": "²⁷Al", "count": 2, "place_Å": "-1.59 2.67 0.36", "from_the_nearest_atom_with_the_most_spin_Å": 3.13, "neighbours": "4 N at 1.88 to 1.89 Å", "spin_on_each_atom": {"HSE06": 0.004, "DD-PBE0": 0.004, "r²SCAN": 0.002, "PBEsol": 0.007, "PBEsol on the mesh": 0.007}, "spin_in_its_sphere_in_HSE06": {"s": 0.002, "p": 0.003, "d": 0.001}, "isotropic_a_MHz": {"HSE06": 16.6, "DD-PBE0": 16.8, "r²SCAN": 20.0, "PBEsol": 17.6, "PBEsol on the mesh": 17.2}, "axial_b_MHz": {"HSE06": 1.57, "DD-PBE0": 1.58, "r²SCAN": 1.75, "PBEsol": 1.64, "PBEsol on the mesh": 1.65}, "principal_values_in_HSE06_MHz": [19.7, 15.2, 14.9], "axis_of_b_in_HSE06": "0.14 0.98 0.10", "quadrupole_coupling_eQVzz/h_MHz": {"HSE06": -2.1, "DD-PBE0": -2.11, "r²SCAN": -2.09, "PBEsol": -2.2, "PBEsol on the mesh": -2.1}, "η_in_HSE06": 0.34}, {"nucleus": "²⁷Al", "count": 2, "place_Å": "1.60 0.86 -2.18", "from_the_nearest_atom_with_the_most_spin_Å": 2.84, "neighbours": "4 N at 1.87 to 1.91 Å", "spin_on_each_atom": {"HSE06": 0.009, "DD-PBE0": 0.009, "r²SCAN": 0.011, "PBEsol": 0.012, "PBEsol on the mesh": 0.012}, "spin_in_its_sphere_in_HSE06": {"s": 0.002, "d": 0.004}, "isotropic_a_MHz": {"HSE06": 18.1, "DD-PBE0": 18.4, "r²SCAN": 18.8, "PBEsol": 24.2, "PBEsol on the mesh": 24.1}, "axial_b_MHz": {"HSE06": 0.81, "DD-PBE0": 0.82, "r²SCAN": 0.86, "PBEsol": 0.86, "PBEsol on the mesh": 0.86}, "principal_values_in_HSE06_MHz": [19.7, 17.9, 16.6], "quadrupole_coupling_eQVzz/h_MHz": {"HSE06": -3.51, "DD-PBE0": -3.51, "r²SCAN": -3.44, "PBEsol": -3.55, "PBEsol on the mesh": -3.57}, "η_in_HSE06": 0.81}, {"nucleus": "²⁷Al", "count": 2, "place_Å": "1.56 -2.80 0.36", "from_the_nearest_atom_with_the_most_spin_Å": 3.23, "neighbours": "4 N at 1.86 to 1.90 Å", "spin_on_each_atom": {"HSE06": 0.001, "DD-PBE0": 0.001, "r²SCAN": 0.0, "PBEsol": 0.003, "PBEsol on the mesh": 0.003}, "spin_in_its_sphere_in_HSE06": {"s": 0.001, "p": 0.001}, "isotropic_a_MHz": {"HSE06": 6.89, "DD-PBE0": 6.94, "r²SCAN": 7.62, "PBEsol": 7.54, "PBEsol on the mesh": 8.04}, "axial_b_MHz": {"HSE06": 1.02, "DD-PBE0": 1.02, "r²SCAN": 1.18, "PBEsol": 1.0, "PBEsol on the mesh": 1.0}, "principal_values_in_HSE06_MHz": [8.92, 6.09, 5.66], "axis_of_b_in_HSE06": "-0.59 0.77 -0.24", "quadrupole_coupling_eQVzz/h_MHz": {"HSE06": -1.77, "DD-PBE0": -1.76, "r²SCAN": -1.71, "PBEsol": -1.73, "PBEsol on the mesh": -1.63}, "η_in_HSE06": 0.77}, {"nucleus": "²⁷Al", "count": 2, "place_Å": "1.53 0.83 2.81", "from_the_nearest_atom_with_the_most_spin_Å": 3.3, "neighbours": "4 N at 1.87 to 1.91 Å", "spin_on_each_atom": {"HSE06": 0.003, "DD-PBE0": 0.003, "r²SCAN": 0.002, "PBEsol": 0.004, "PBEsol on the mesh": 0.004}, "spin_in_its_sphere_in_HSE06": {"s": 0.001, "p": 0.002}, "isotropic_a_MHz": {"HSE06": 6.65, "DD-PBE0": 6.76, "r²SCAN": 6.38, "PBEsol": 8.2, "PBEsol on the mesh": 8.36}, "axial_b_MHz": {"HSE06": 0.9, "DD-PBE0": 0.9, "r²SCAN": 0.92, "PBEsol": 1.04, "PBEsol on the mesh": 1.04}, "principal_values_in_HSE06_MHz": [8.44, 6.25, 5.26], "axis_of_b_in_HSE06": "0.67 0.67 0.32", "quadrupole_coupling_eQVzz/h_MHz": {"HSE06": -3.13, "DD-PBE0": -3.13, "r²SCAN": -2.97, "PBEsol": -2.87, "PBEsol on the mesh": -2.78}, "η_in_HSE06": 0.92}, {"nucleus": "¹⁴N", "count": 2, "place_Å": "1.73 0.92 -0.30", "from_the_nearest_atom_with_the_most_spin_Å": 1.98, "neighbours": "3 Al at 1.87 to 1.89 Å and 1 Mo at 1.98 Å", "spin_on_each_atom": {"HSE06": 0.054, "DD-PBE0": 0.055, "r²SCAN": 0.063, "PBEsol": 0.059, "PBEsol on the mesh": 0.059}, "spin_in_its_sphere_in_HSE06": {"p": 0.019}, "isotropic_a_MHz": {"HSE06": -1.65, "DD-PBE0": -1.65, "r²SCAN": 1.39, "PBEsol": -1.66, "PBEsol on the mesh": -1.66}, "core's_part_of_a_in_HSE06_MHz": -1.72, "axial_b_MHz": {"HSE06": 2.44, "DD-PBE0": 2.44, "r²SCAN": 2.21, "PBEsol": 2.68, "PBEsol on the mesh": 2.65}, "principal_values_in_HSE06_MHz": [-4.5, -3.67, 3.23], "axis_of_b_in_HSE06": "0.04 0.26 0.97", "quadrupole_coupling_eQVzz/h_MHz": {"HSE06": -0.46, "DD-PBE0": -0.46, "r²SCAN": -0.47, "PBEsol": -0.46, "PBEsol on the mesh": -0.45}, "η_in_HSE06": 0.95}, {"nucleus": "²⁷Al", "count": 2, "place_Å": "3.17 -0.08 0.36", "from_the_nearest_atom_with_the_most_spin_Å": 3.19, "neighbours": "4 N at 1.87 to 1.89 Å", "spin_on_each_atom": {"HSE06": 0.004, "DD-PBE0": 0.004, "r²SCAN": 0.005, "PBEsol": 0.005, "PBEsol on the mesh": 0.005}, "spin_in_its_sphere_in_HSE06": {"p": 0.001}, "isotropic_a_MHz": {"HSE06": 3.29, "DD-PBE0": 3.39, "r²SCAN": 11.4, "PBEsol": 0.06, "PBEsol on the mesh": 0.31}, "axial_b_MHz": {"HSE06": 0.53, "DD-PBE0": 0.53, "r²SCAN": 0.87, "PBEsol": 0.32, "PBEsol on the mesh": 0.33}, "principal_values_in_HSE06_MHz": [4.35, 3.08, 2.44], "axis_of_b_in_HSE06": "0.95 -0.27 0.16", "quadrupole_coupling_eQVzz/h_MHz": {"HSE06": -1.88, "DD-PBE0": -1.89, "r²SCAN": -1.84, "PBEsol": -1.92, "PBEsol on the mesh": -1.84}, "η_in_HSE06": 0.44}, {"nucleus": "¹⁴N", "count": 1, "place_Å": "-0.01 -0.06 2.22", "from_the_nearest_atom_with_the_most_spin_Å": 2.22, "neighbours": "3 Al at 1.87 Å and 1 Mo at 2.22 Å", "spin_on_each_atom": {"HSE06": 0.019, "DD-PBE0": 0.019, "r²SCAN": 0.014, "PBEsol": 0.028, "PBEsol on the mesh": 0.028}, "spin_in_its_sphere_in_HSE06": {"s": -0.001, "p": 0.002}, "isotropic_a_MHz": {"HSE06": -2.4, "DD-PBE0": -2.34, "r²SCAN": -0.84, "PBEsol": -2.27, "PBEsol on the mesh": -2.25}, "core's_part_of_a_in_HSE06_MHz": -0.29, "axial_b_MHz": {"HSE06": 1.28, "DD-PBE0": 1.28, "r²SCAN": 1.35, "PBEsol": 1.33, "PBEsol on the mesh": 1.32}, "principal_values_in_HSE06_MHz": [-3.88, -3.47, 0.16], "axis_of_b_in_HSE06": "1.00 0.00 0.00", "quadrupole_coupling_eQVzz/h_MHz": {"HSE06": 0.89, "DD-PBE0": 0.89, "r²SCAN": 0.93, "PBEsol": 0.98, "PBEsol on the mesh": 0.96}, "η_in_HSE06": 0.48}], "agreement_between_methods": {"about": "Each is against HSE06. The overlap is 1 − Σ|s − s′|/Σ(|s| + |s′|) over all atoms, and is 1 where their spins are the same. The counts and the mean are over the shells above that have a principal value of 5 MHz or more in HSE06, and the mean is of the changes' sizes, in the principal value whose axis lies nearest to that of HSE06's largest. DD-PBE0 has nearly HSE06's share of exact exchange in this host, so their agreement is little test.", "DD-PBE0": {"overlap_of_the_atoms'_spins": 1.0, "shells_with_the_same_sign_of_a": "5 of 5", "same_strongest_shell": true, "mean_change_in_the_largest_principal_value_percent": 1}, "r²SCAN": {"overlap_of_the_atoms'_spins": 0.96, "shells_with_the_same_sign_of_a": "5 of 5", "same_strongest_shell": true, "mean_change_in_the_largest_principal_value_percent": 10}, "PBEsol": {"overlap_of_the_atoms'_spins": 0.94, "shells_with_the_same_sign_of_a": "5 of 5", "same_strongest_shell": true, "mean_change_in_the_largest_principal_value_percent": 17}}, "host_crystal": {"space_group": "P6_3mc", "primitive_cell_Å": ["3.1071 0.0000 0.0000", "-1.5536 2.6908 0.0000", "0.0000 0.0000 4.9789"], "supercell_matrix": [[-4, 0, 0], [1, -2, 2], [2, 5, 0]], "nearest_image_Å": 12.4}, "run_times": ["a rough start in PBEsol or PBEsol+U, an HSE06 relaxation, and the couplings in HSE06 and then in the three other methods, and in PBEsol on a mesh, in VASP (160 atoms): 5,941 s on 16 vCPUs (AMD EPYC).", "a rough start in PBEsol or PBEsol+U and an HSE06 relaxation of the other state, in VASP (160 atoms): 2,700 s on 16 vCPUs (AMD EPYC)."]}